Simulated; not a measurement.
{"formula": "Ni8Pd", "space_group": "I4/mmm", "property": "surface energy and work function", "of": {"face": "(3 0 1)", "termination": "Ni8Pd, with Ni8Pd at 2.04 Å beneath it as cut"}, "method": {"name": "r²SCAN on a slab", "program": "dft", "known_error": "In our r²SCAN tests on four faces of Fe and Ni, work functions were 0.25 to 1.0 eV too low, and Fe's mean surface energy matched measurement; other magnets' are untested."}, "notes": ["The slab was started in the crystal's magnetic order, and no other was tried at the face.", "The surface stress is rough: in our test on one face of a metal, it went from 0.8 to 1.9 N/m with the mesh and the thickness.", "The moments are sizes, for each element's outermost atoms, however deep those lie. Each is within a sphere whose radius is about 0.4 of its atom's shortest bond, so a change in that bond at the face changes the value by that alone.", "The cut breaks 43.1 Ni–Ni (2.42 to 2.59 Å) and 12.3 Ni–Pd (2.54 Å) bonds per nm², for the two new faces together.", "The slab is bare and stoichiometric. A learned potential (PET-OMat) chose its cut and starting positions, from which r²SCAN relaxed it. A reconstruction may have been missed, and no other thickness was tried.", "The remaining notes are on the crystal's structure and ground state.", "r²SCAN can give a metal moments that are too large, or that the real one lacks, and can choose the wrong order."], "structure": {"cell": {"a": 7.509, "c": 3.529}, "sites": [["Ni", "8h", 0.3278, 0.3278, 0], ["Ni", "8i", 0.3384, 0, 0], ["Pd", "2a", 0, 0, 0]], "relaxed_in": "r²SCAN", "starting_structure": "a calculated one from the Alexandria database", "slab": {"atoms": 54, "thickness_A": 12.2, "surface_cell": {"a": 7.5, "b": 7.5, "gamma": 60.1}}}, "values": {"surface_energy_J_per_m2": 1.97, "work_function_eV": 4.83, "tensile_surface_stress_averaged_over_directions_N_per_m": 2.0, "outer_atoms_move_out_from_slab_middle_A": {"Ni": -0.03, "Pd": 0.1}, "moment_within_spheres_of_topmost_atoms_μB": {"Ni": 0.9}, "their_moment_within_spheres_in_the_crystal_μB": {"Ni": 0.85}}, "ground_state": {"method": "r²SCAN", "program": "dft", "energy_above_hull_meV_per_atom": 23, "magnetic_order": "ferromagnetic"}, "run_times": {"this_property": ["The learned potential PET-OMat, first guess at the structure, which DFT may not use (9 atoms): 9 s on 4 vCPUs (AMD EPYC).", "The learned potential PET-OMat, screening and relaxations of candidate slabs, 3 runs (at most 96 atoms): from 60 s (1 face) to 1.9 min (12 faces) on 16 vCPUs (AMD EPYC), summing to 4.1 min.", "r²SCAN relaxation in a fixed cell (54 atoms, 25 k-points, spin-polarised, cell with vacuum, 4 steps): 6 s on one H100 GPU.", "r²SCAN relaxation in a fixed cell (18 atoms, 121 k-points, spin-polarised, cell with vacuum, 4 steps): 90 s on 16 vCPUs (AMD EPYC).", "r²SCAN single point (54 atoms, 64 k-points, spin-polarised, cell with vacuum): 2.2 min on 16 vCPUs (AMD EPYC 9R45).", "r²SCAN single point, 3 runs (spin-polarised): from 2.0 min (9 atoms, 2,048 k-points) to 6.9 min (18 atoms, 256 k-points, cell with vacuum) on 4 vCPUs, summing to 12 min.", "r²SCAN relaxation in a fixed cell (27 atoms, 55 k-points, spin-polarised, cell with vacuum, 4 steps): 25 s on 16 vCPUs (AMD EPYC).", "r²SCAN single point, 2 runs (spin-polarised): 55 s (27 atoms, 128 k-points, cell with vacuum) and 3.5 min (9 atoms, 2,304 k-points) on 16 vCPUs.", "Together these used 4.2 vCPU-hours and 6 s of an H100.", "These runs were for 3 cuts of its faces together."]}}